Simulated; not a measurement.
{"formula": "CsRb2LaI6", "space_group": "R3", "property": "relaxed structure and formation energy", "method": {"name": "r²SCAN+rVV10", "program": "our DFT code"}, "notes": ["A learned potential took the relaxation's first steps, and DFT finished it. No distortion of lower symmetry was looked for, except any that an order of spins or orbitals brings, so the crystal may be unstable against one.", "The values with spin–orbit coupling rest on a further run, with no atom moved. All the others leave it out. In our tests on six compounds, our DFT code and VASP differed by 0.01 eV per atom on average in the coupling's effect on the formation energy.", "The hull is built from a list of measured and predicted phases of these elements, in the same method. Most of those were relaxed by a learned potential and then loosely by DFT, which in a few left the potential's cell as it was.", "A label such as Rb1 counts that element's sites, in the structure's order.", "The formation energy is relative to bcc Cs, bcc Rb, double hcp La and solid I₂.", "Our list of phases has no other structure of this formula, so none was compared.", "The gap of a halide in r²SCAN+rVV10 is typically 25 to 35% too narrow, by our tests.", "With spin–orbit coupling a gap in r²SCAN+rVV10 is usually too narrow, so it needn't be nearer the real one than the gap without."], "values": {"formation_energy_eV_per_atom": -1.709, "energy_above_hull_meV_per_atom": 78, "cohesive_energy_eV_per_atom": 3.25, "band_gap_eV": 3.75, "gap_is_direct": true, "least_direct_gap_eV": 3.75, "density_g_per_cm3": 3.73, "volume_Å3_per_atom": 53.57, "magnetic_order": "none", "formation_energy_with_spin_orbit_eV_per_atom": -1.694, "band_gap_with_spin_orbit_eV": 3.43, "least_direct_gap_with_spin_orbit_eV": 3.43, "dimensions_of_bonding": 3, "is_polar": true, "nearest_neighbours_Å": {"La–I": 3.18, "Rb–I": 3.57, "Cs–I": 3.69}, "neighbours": {"Cs": "6 I (3 at 3.69 and 3 at 3.85 Å) [CsI₆ octahedron, angles 81 to 108°]", "Rb1": "6 I (3 at 3.57 and 3 at 3.72 Å) [RbI₆ octahedron, angles 73 to 104°]", "Rb2": "6 I (3 at 3.64 and 3 at 3.71 Å)", "La": "6 I at 3.18 Å [LaI₆ octahedron, angles 85 to 97°]", "I1": "1 La at 3.18 Å, 2 Rb at 3.57 and 3.71 Å and 1 Cs at 3.69 Å", "I2": "1 La at 3.18 Å, 2 Rb at 3.64 and 3.72 Å and 1 Cs at 3.85 Å"}, "lowest_mixture_of_other_formulas": [{"formula": "Rb2LaI5", "space_group": "Pnma", "share_of_atoms": 0.8, "formation_energy_eV_per_atom": -1.783, "structure_is_from": "the Materials Project"}, {"formula": "CsI", "space_group": "Pm-3m", "share_of_atoms": 0.2, "formation_energy_eV_per_atom": -1.802, "structure_is_from": "the Materials Project"}], "energy_above_that_mixture_meV_per_atom": 78}, "structure": {"cell": {"a": 9.091, "c": 22.452}, "sites": [["Cs", "3a", 0, 0, 0], ["Rb", "3a", 0, 0, 0.2076], ["Rb", "3a", 0, 0, 0.7303], ["La", "3a", 0, 0, 0.5185], ["I", "9b", -0.0164, 0.7198, 0.6074], ["I", "9b", 0.0616, 0.3543, 0.1086]], "relaxed_in": "r²SCAN+rVV10", "before_relaxation": {"source": "a calculated one from the Alexandria database", "space_group": "R3", "cell": {"a": 9.16, "c": 23.988}, "sites": [["Cs", "3a", 0, 0, 0], ["Rb", "3a", 0, 0, 0.2016], ["Rb", "3a", 0, 0, 0.7133], ["La", "3a", 0, 0, 0.5101], ["I", "9b", 0.0016, 0.7286, 0.5935], ["I", "9b", 0.0566, 0.3563, 0.1059]]}}, "notes_on_the_results": {"notes": ["No moments survive from a start with parallel spins.", "The band gap is direct, at Γ. The conduction bands are as low at the zone-boundary point k = (0.5, 0, 0.5), to within 0.01 eV. Here k is in the reciprocal axes of the conventional cell."], "on_the_method": {"known_error": "On compounds with a large volume per atom in our tests, it missed measured formation enthalpies by 0.06 eV per atom and volumes by 1.7% on average. Its competing phases and elements may have used any of our builds. Put on one zero, their energies agreed within 0.13 meV per atom in nine of ten, but about one magnetic run in fifty ended in another state."}}, "run_times": {"relaxation_and_ground_state": ["The learned potential PET-MAD, first guess at the structure, which DFT may not use (10 atoms): 13 s on 4 vCPUs (Intel Xeon).", "Our DFT code, r²SCAN+rVV10 single point, 2 runs (10 atoms, 16 k-points): 16 s and 30 s (spin-polarised) on 4 vCPUs (Intel Xeon).", "Our DFT code, r²SCAN+rVV10 relaxation (10 atoms, 16 k-points, 6 steps): 39 s on 4 vCPUs (Intel Xeon).", "Our DFT code, r²SCAN+rVV10 relaxation (10 atoms, 4×4×4 k-mesh, 2 steps): 10 s on 16 vCPUs (Intel Xeon).", "Our DFT code, r²SCAN+rVV10 single point with band energies, 2 runs (10 atoms, 16 k-points): 10 s (bands at 43 k-points) and 30 s (bands at 52 k-points) on 16 vCPUs.", "Our DFT code, r²SCAN+rVV10+SOC single point with band energies, 2 runs (10 atoms, 16 k-points): 20 s (bands at 9 k-points) and 30 s (with a search for the band edges over many further k-points) on 16 vCPUs (Intel Xeon).", "Together these used 33 vCPU-minutes."]}}